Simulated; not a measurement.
{"formula": "CeNiP", "space_group": "P6_3/mmc", "property": "Bader charges", "method": {"name": "r²SCAN, with Bader's analysis of the density", "program": "our DFT code", "known_error": "In our tests on over 100 crystals, our DFT code's and VASP's mean charges of an element differed by 0.01 e in the median, and by about 0.3 e at most, in perchlorates, where our DFT code's match a calculation with all the electrons."}, "notes": ["A Bader charge is not an oxidation state: in a salt it's usually smaller, and in an alloy it also counts how the atoms share the space.", "Our own script averages the atoms' charges, and gives any maximum of the density on a bond between two like atoms of a non-metal or metalloid to those atoms.", "Electrons between the atoms, as in an electride, count as an atom's unless the density has a maximum there.", "The remaining notes are on the crystal's structure and ground state.", "r²SCAN leaves the 4f electron of trivalent Ce at the Fermi level, which can make an insulator a metal. A partly filled 4f shell has several states in r²SCAN, and a calculation can end in one that is up to 0.1 eV per atom above the lowest.", "r²SCAN can give a metal moments that are too large, or that the real one lacks, and can choose the wrong order."], "values": {"mean_charges_e": {"Ce": 1.54, "Ni": -0.38, "P": -1.17}, "mean_basin_volumes_Å3": {"Ce": 19.4, "Ni": 14.7, "P": 19.8}}, "structure": {"cell": {"a": 3.944, "c": 16.009}, "sites": [["Ce", "2a", 0, 0, 0], ["Ce", "2b", 0, 0, 0.25], ["Ni", "4f", "1/3", "2/3", 0.1248], ["P", "4f", "1/3", "2/3", 0.6261]], "relaxed_in": "r²SCAN", "starting_structure": "a calculated one from the Materials Project"}, "ground_state": {"method": "r²SCAN", "program": "our DFT code", "energy_above_hull_meV_per_atom": 7, "magnetic_order": "ferromagnetic"}, "notes_on_the_results": {"notes": ["The remaining notes are on the crystal's structure and ground state.", "The crystal lies 7 meV per atom above another structure of this formula, in space group P6_3/mmc too but with its atoms arranged differently."]}, "run_times": {"this_property": ["Our DFT code, r²SCAN single point with Bader charges (12 atoms, 507 k-points, spin-polarised): 52 s on 16 vCPUs (AMD EPYC)."]}}